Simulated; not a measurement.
{"formula": "C14H24N2O16S2", "space_group": "P-1", "property": "refractive index and optical absorption", "method": {"name": "r²SCAN+rVV10 by independent particles, moved to HSE06's gap, without excitons, local fields, phonons or spin–orbit coupling", "program": "dft", "known_error": "In our tests on three crystals of molecules or rare-gas atoms the refractive index was 6 to 9% too high, partly because their relaxed cells are denser than the measured ones."}, "notes": ["Local fields, which are strong in a molecule or a molecular ion, would lower the index most along its bonds, and can halve the birefringence, though they hardly changed a carbonate's.", "The onsets rest on HSE06's gap, which is too narrow in such crystals, and leave out excitons, which lower a real edge and so take back much of that error, or reverse it. In our two tests, that gap lay 0.3 and 0.4 eV above the measured edge of absorption.", "Coordinates of k are in the reciprocal axes of the conventional cell.", "The remaining notes are on the crystal's structure and ground state.", "In a crystal of molecules, the gap in r²SCAN+rVV10 was typically 35 to 45% narrower than by G₀W₀ in our tests."], "caution": "Some of these results are doubtful; see the notes after them.", "values": {"refractive_index_at_long_wavelengths": 1.7, "electronic_permittivity": 2.89, "refractive_index_at_589_nm": 1.74, "refractive_index_at_589_nm_by_polarisation": {"at 15° from a": 1.54, "at 18° from b": 1.79, "at 30° from c": 1.87}, "birefringence_at_long_wavelengths": 0.288, "birefringence_at_589_nm": 0.329, "abbe_number": 24, "onset_of_direct_absorption_at_1_per_μm_eV": 4.26, "onset_above_band_gap_eV": 0.06, "onset_of_direct_absorption_at_10_per_μm_eV": 4.26, "direct_absorption_at_589_nm_per_μm": 0, "efficiency_of_an_ideal_solar_cell_0.5_μm_thick_by_direct_absorption_percent": 0.0}, "structure": {"cell": {"a": 6.976, "b": 6.97, "c": 11.237, "alpha": 78.76, "beta": 79.6, "gamma": 78.31}, "sites": [["C", "2i", 0.0757, 0.1526, 0.2198], ["C", "2i", 0.1183, 0.2789, 0.1113], ["C", "2i", 0.122, 0.9465, 0.2235], ["C", "2i", 0.2087, 0.2014, 0.0046], ["C", "2i", 0.2116, 0.8676, 0.1194], ["C", "2i", 0.2558, 0.9932, 0.0092], ["C", "2i", 0.3493, 0.9122, 0.8978], ["H", "2i", 0.0057, 0.2125, 0.3024], ["H", "2i", 0.0803, 0.4383, 0.1067], ["H", "2i", 0.195, 0.4313, 0.6456], ["H", "2i", 0.2483, 0.7086, 0.1217], ["H", "2i", 0.3104, 0.2412, 0.8378], ["H", "2i", 0.3078, 0.5468, 0.535], ["H", "2i", 0.3433, 0.0626, 0.5927], ["H", "2i", 0.308, 0.4455, 0.313], ["H", "2i", 0.4568, 0.6758, 0.8306], ["H", "2i", 0.4148, 0.9115, 0.4201], ["H", "2i", 0.4728, 0.543, 0.6696], ["H", "2i", 0.4778, 0.144, 0.3875], ["O", "2i", 0.0644, 0.5935, 0.3284], ["O", "2i", 0.1023, 0.1271, 0.5672], ["O", "2i", 0.2482, 0.3264, 0.901], ["O", "2i", 0.2525, 0.7596, 0.424], ["O", "2i", 0.3296, 0.4465, 0.6076], ["O", "2i", 0.3858, 0.0217, 0.7983], ["O", "2i", 0.3912, 0.7181, 0.9112], ["O", "2i", 0.4454, 0.3758, 0.303], ["N", "2i", 0.4894, 0.0015, 0.5646], ["S", "2i", 0.078, 0.7836, 0.3622]], "relaxed_in": "r²SCAN+rVV10", "starting_structure": "a measured one from the Crystallography Open Database"}, "ground_state": {"method": "r²SCAN+rVV10", "program": "dft", "energy_above_hull_meV_per_atom": 138, "magnetic_order": "none"}, "notes_on_the_results": {"notes": ["Every transition is moved up by 0.83 eV, which makes the least direct gap 4.26 eV, as in HSE06. The band gap in HSE06 is 4.20 eV, and without phonons nothing is absorbed between the two.", "The transition across r²SCAN+rVV10's least direct gap, at a point near k = (−0.2, 0.34, 0.22), is weak: its Kane energy 2|p|²/m is 0.61 eV, as a mean over polarisations. The first transition at that point whose mean Kane energy is 1 eV or more lies 0.93 eV higher. But absorption is strong just above that gap, so the transition across the least direct gap doesn't describe the edge.", "Some polarisation reaches 1 per μm at 4.26 eV, but from 4.80 to 5.10 eV none does, and only at 5.35 eV do they all. The first polarisation lies at 34° from b and the last at 12° from a, 67° apart. In between, the strongest absorption falls back to 0.00 per μm, at 4.90 eV.", "Up to 11 eV, the mean ε₂, smoothed by 0.1 eV, has 5 peaks, of which the lowest in energy and the most prominent are 1.3 at 4.6 eV, 4.4 at 5.4 eV, 2.4 at 6.5 eV and 1.4 at 8.9 eV.", "A weaker band lies below the main absorption, and the onset at 1 per μm may be either's.", "The remaining notes are on the crystal's structure and ground state.", "Its volume ends 6% smaller than in the measured structure from which it began. The calculation leaves out thermal and zero-point expansion."]}, "run_times": {"this_property": ["HSE06 single point with band energies (58 atoms, 18 k-points, bands at 7 k-points): 28 s on 32 vCPUs (Intel Xeon).", "r²SCAN+rVV10 single point with independent-particle optics (58 atoms, 32 k-points, 16-point k-mesh for the optics, 231 bands, k·p interpolation between the k-points): 56 s on 16 vCPUs (Intel Xeon).", "r²SCAN+rVV10 single point with independent-particle optics (58 atoms, 32 k-points, 1 k-point for the optics, 79 empty bands): 40 s on 16 vCPUs (Intel Xeon).", "Together these used 41 vCPU-minutes."]}}